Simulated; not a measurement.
{"formula": "Ti2InC", "space_group": "P6_3/mmc", "property": "relaxed structure and ground state", "method": {"name": "PBE0", "program": "dft", "in_general": "The crystal is relaxed with density functional theory in a plane-wave PAW code, using PBE0, a hybrid functional with a quarter of exact exchange, with spin. DFT starts from a learned potential's guess (PET-MAD or PET-OMat) where that lies near the starting structure, and from the starting structure too where the guess goes far. A few collinear magnetic orders are tried wherever a moment survives, and the relaxation keeps the starting symmetry unless such an order lowers it. All this is at 0 K, for perfectly ordered crystals, without zero-point energy, spin–orbit coupling, a Hubbard U or long-range dispersion forces. Here r²SCAN relaxes each crystal first and searches its magnetic orders. PBE0 then relaxes it again on a coarser k-mesh, and its energy is corrected to the usual mesh by the change that r²SCAN shows between the two. In HSE06, where we tested it, that leaves an error of about 2 meV per atom in an insulator, and up to 20 in a metal. Where both functionals give a crystal no moments and a gap of over 0.15 eV, and r²SCAN shows that the coarser mesh displaces its structure, that is corrected in the same way."}, "notes": ["PBE0 began from r²SCAN's result, and ran on a coarser k-mesh. Its energy is corrected to the usual mesh by the change that r²SCAN shows between the two, which in a metal leaves it uncertain by 5 to 20 meV per atom."], "structure": {"cell": {"a": 3.114, "c": 14.116}, "sites": [["Ti", "4f", "1/3", "2/3", 0.5778], ["In", "2c", "1/3", "2/3", 0.25], ["C", "2a", 0, 0, 0]], "relaxed_in": "PBE0", "starting_structure": "a calculated one from the Materials Project", "before_relaxation": {"space_group": "P6_3/mmc", "cell": {"a": 3.136, "c": 14.131}, "sites": [["Ti", "4f", "1/3", "2/3", 0.5788], ["In", "2c", "1/3", "2/3", 0.25], ["C", "2a", 0, 0, 0]]}}, "values": {"volume_Å3_per_atom": 14.82, "density_g_per_cm3": 6.24, "band_gap_eV": 0.0, "magnetic_order": "none"}, "notes_on_the_results": {"notes": ["Relaxed Ti₂InC: space group P6_3/mmc, 8 atoms in the primitive cell, 14.82 Å³ per atom, 6.24 g/cm³", "Neighbours: Ti has 3 C at 2.11 Å, 9 Ti (3 at 2.84 and 6 at 3.11 Å) and 3 In at 3.02 Å. In has 6 Ti at 3.02 Å and 6 In at 3.11 Å [anticuboctahedron]. C has 6 Ti at 2.11 Å [CTi₆ octahedron, angles 85 to 95°].", "Formation energy: −0.806 eV per atom, from ω-Ti (space group P6/mmm; PBE0 puts this form 12 meV per atom lower than hcp Ti), tetragonal In (space group I4/mmm) and graphite (space group P6_3/mmc).", "Magnetism: no moments. No lower state with moments came from a search in r²SCAN, or from a start with high spins in PBE0.", "r²SCAN had relaxed the crystal to 15.01 Å³ per atom.", "Band gap (PBE0): none, so it is a metal."]}, "run_times": {"this_calculation": ["r²SCAN single point, 7 runs (8 atoms): from 4 s (128 k-points) to 12 s (1,024 k-points) on 4 vCPUs, summing to 52 s.", "r²SCAN relaxation (8 atoms, 432 k-points, 5 steps): 9 s on 4 vCPUs (AMD EPYC).", "PBE0 single point, 3 runs (8 atoms, 128 k-points): from 38 s to 95 s (spin-polarised) on 16 vCPUs, summing to 3.0 min.", "PBE0 relaxation (8 atoms, 128 k-points, 5 steps): 89 s on 16 vCPUs (AMD EPYC).", "Together these used 76 vCPU-minutes."]}}